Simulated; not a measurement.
{"formula": "CaCe2Te4", "space_group": "I-42d", "property": "orbital make-up of the electronic states", "method": {"name": "r²SCAN+rVV10, with Löwdin's projections of the states", "program": "our DFT code", "known_error": "In our tests on 61 crystals, our DFT code and VASP agreed within 0.05 eV on a centre and 1 point on a share nine times in ten, but another choice of orbitals often changes a share by 10 to 60% of itself, and typically moves a centre by 0.1 eV, or by 0.3 for an early metal's d and 0.7 for a metal's p."}, "notes": ["Our DFT code projects the states on free atoms' orbitals, made orthogonal by Löwdin's method, and our own script averages over energy, so counts and shares are approximate.", "A shell's centre is the mean energy of the middle 80% of its filled states, over all its element's atoms, and its marks are the means around their 10% and 90% points. Its count includes its share of the bonds, so a formally empty shell has one too.", "Energies are from the valence-band top, and states are counted down to −12 eV, or −17 for Ce 5d, Te 5s and Te 5p. A shell may have gaps between its marks, so its centre is a mean and needn't be a level. Weight in a distant band can pull a mark far out, and the centre too.", "The shares of the highest filled and the lowest empty state are means over any states that are degenerate with them. Those within 0.3 eV can differ, since a flatter band nearby can outweigh that state.", "The rest of the states lies in shells that aren't named, such as most elements' outer s, or in no orbital, as between the atoms. Most metals' empty p shells aren't projected on, so their neighbours' counts and shares take in part of that weight.", "The empty d shell of Ca is projected on for the shares, and not for the counts.", "The d shells of Ca and Ce are wide enough to take in part of the neighbours' states, so their weight in the filled states can be too high.", "These states are calculated without spin–orbit coupling, which would split Ce 4f and Te 5p.", "The remaining notes are on the crystal's structure and ground state.", "r²SCAN leaves the 4f electron of trivalent Ce at the Fermi level, which can make an insulator a metal. A partly filled 4f shell has several states in r²SCAN, and a calculation can end in one that is up to 0.1 eV per atom above the lowest.", "r²SCAN+rVV10 can choose the wrong magnetic order, or give one to a crystal that really has none."], "caution": "The crystal's structure or ground state is in some doubt; see the notes after the results.", "structure": {"cell": {"a": 9.537, "c": 9.664}, "sites": [["Ca", "4a", 0, 0, 0], ["Ce", "8d", 0.3774, 0.25, 0.125], ["Te", "16e", 0.0738, 0.1795, 0.3032]], "relaxed_in": "r²SCAN+rVV10", "starting_structure": "a calculated one from the Materials Project"}, "values": {"filled_shells": {"Ce 5d": {"electrons_per_atom": 1.9, "centre_eV": null, "lower_mark_eV": null, "upper_mark_eV": -1.1}, "Ce 4f": {"electrons_per_atom": 1.2, "centre_eV": -0.13, "lower_mark_eV": -1.4, "upper_mark_eV": 0.0}, "Te 5s": {"electrons_per_atom": 1.7, "centre_eV": -10.73, "lower_mark_eV": -11.3, "upper_mark_eV": -9.6}, "Te 5p": {"electrons_per_atom": 4.7, "centre_eV": -2.35, "lower_mark_eV": -3.8, "upper_mark_eV": -0.9}}, "shares_within_0.3_eV_of_the_valence_band_top_percent": {"Ce 4f": 98, "Te 5p": 1, "Ce 5d": 1}, "shares_within_0.3_eV_of_the_conduction_band_bottom_percent": {"Ce 4f": 93, "Ce 5d": 4, "Te 5p": 2, "Ca 3d": 1, "the rest": 1}, "shares_of_the_highest_filled_state_percent": {"Ce 4f": 96, "Te 5p": 3, "Ce 5d": 1}, "shares_of_the_lowest_empty_state_percent": {"Ce 4f": 90, "Ce 5d": 7, "Ca 3d": 1, "Te 5p": 1, "the rest": 1}}, "ground_state": {"method": "r²SCAN+rVV10", "program": "our DFT code", "energy_above_hull_meV_per_atom": 21, "magnetic_order": "antiferromagnetic", "kind_of_order_is_decided_in_this_method": false}, "notes_on_the_results": {"notes": ["Part of Ce 5d lies far down, among the s bands, which pull its lower mark down to −9.3 eV, and can pull its centre too, which comes out at −2.96 eV, so neither is given as a value.", "The remaining notes are on the crystal's structure and ground state.", "Learned potentials relaxed some other structures of this formula and put them higher, and DFT didn't calculate them, so one may still be lower.", "The magnetic order is undecided, since the states that were compared may fill their orbitals differently.", "Beside the open 4f shell of trivalent Ce, the gap in r²SCAN+rVV10 usually opens at the 4f levels, and one of this size was typically a third of HSE06's in our tests."]}, "run_times": {"this_property": ["Our DFT code, r²SCAN+rVV10 single point with density of states, 2 runs (14 atoms, 5×5×5 k-mesh, 9×9×9 k-mesh for the density of states, spin-polarised): 20 to 21 min each on 16 vCPUs (Intel Xeon).", "Of these, the runs added for the analysis of the shells (methods run: r²SCAN+rVV10) used 5.2 vCPU-hours.", "Of these, the runs added for the analysis of the band edges (methods run: r²SCAN+rVV10) used 5.7 vCPU-hours.", "A calculation may also rest on runs that weren't added for it."]}}